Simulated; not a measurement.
{"material": "amorphous Si₅₀B₄₅Al₅ oxide", "nominal_atomic_percent": {"Al": 1.82, "B": 16.36, "O": 63.64, "Si": 18.18}, "how_its_cells_were_made": "The learned potential PET-MAD-S 1.6 cooled 6 melts of about 99 atoms (starting temperature 4100 to 4500 K) at 110 to 120 K/ps, with its pressure corrected to DFT's, to 45% of their starting temperature, and then to 300 K in a few ps. VASP, in r²SCAN+rVV10 without spin, then relaxed each glass's atoms and volume at 0 K. Springs kept the hot anions from pairing. So fast a quench leaves more disorder than a real glass has, and the composition may really crystallise or unmix.", "cell": "Number 2 of 6. One cell's values scatter about the glass's.", "atoms_in_the_cell": {"Al": 2, "B": 16, "O": 63, "Si": 18}, "structure": {"method": "A learned potential's quench, last relaxed in r²SCAN+rVV10 by our DFT code.", "cubic_cell_side_angstrom": 11.165, "positions_angstrom": {"Al": [[0.11, 4.35, 7.82], [3.9, 5.85, 0.11]], "B": [[9.25, 9.24, 2.05], [5.87, 3.71, 0.95], [2.75, 0.46, 7.93], [2.39, 9.6, 3.93], [10.3, 6.64, 8.99], [2.96, 7.15, 3.92], [8.72, 3.36, 8.42], [6.04, 7.98, 0.7], [9.91, 1.91, 2.01], [6.24, 9.51, 5.36], [3.98, 7.76, 10.11], [1.52, 3.96, 5.49], [9.65, 11.11, 3.29], [2.37, 2.86, 7.45], [6.7, 9.21, 2.81], [5.35, 1.77, 2.64]], "O": [[3.17, 10.02, 2.9], [1.81, 3.89, 2.03], [7.08, 3.62, 0.3], [5.88, 8.73, 1.81], [1.57, 3.12, 4.44], [2.97, 10.85, 0.48], [5.68, 2.96, 2.09], [8.83, 5.14, 5.5], [9.39, 4.2, 3.15], [4.94, 4.59, 0.54], [7.18, 7.55, 0.12], [0.0, 2.02, 2.54], [1.44, 3.26, 8.27], [8.97, 5.82, 1.03], [6.01, 1.98, 6.57], [5.78, 1.95, 9.24], [6.76, 6.61, 4.87], [2.35, 5.95, 3.66], [9.5, 2.59, 0.92], [5.45, 1.56, 4.0], [10.49, 7.4, 7.86], [8.02, 9.39, 2.65], [2.13, 10.56, 7.35], [2.47, 1.4, 2.57], [4.86, 0.73, 1.9], [4.83, 7.54, 0.13], [2.21, 8.26, 4.14], [8.88, 2.85, 9.67], [7.49, 3.06, 4.59], [5.37, 10.79, 10.51], [4.48, 6.14, 6.35], [2.92, 1.66, 7.24], [7.43, 3.66, 7.98], [10.99, 5.5, 9.09], [9.38, 7.11, 9.9], [9.95, 2.61, 5.12], [2.78, 3.87, 6.37], [7.15, 11.0, 8.64], [9.08, 0.99, 2.59], [3.55, 6.58, 9.69], [3.26, 0.39, 9.17], [8.75, 0.96, 6.87], [7.53, 1.06, 11.01], [9.76, 3.56, 7.63], [0.07, 9.25, 6.26], [4.85, 3.96, 7.82], [5.09, 3.94, 5.13], [10.2, 10.07, 2.57], [2.51, 6.18, 1.06], [4.33, 7.19, 4.01], [5.53, 8.55, 6.05], [6.11, 9.52, 3.99], [0.11, 5.89, 2.28], [3.62, 9.01, 9.75], [1.78, 10.52, 4.73], [9.68, 11.14, 4.64], [8.96, 7.82, 5.78], [0.21, 0.77, 6.35], [9.01, 6.75, 3.44], [9.53, 8.4, 1.02], [9.01, 9.61, 7.6], [6.99, 10.42, 6.02], [0.57, 4.64, 6.09]], "Si": [[6.47, 0.61, 9.87], [1.68, 5.5, 2.23], [8.93, 3.76, 4.65], [5.29, 7.11, 5.31], [8.78, 7.21, 0.21], [1.45, 2.6, 2.9], [8.39, 6.59, 4.93], [9.94, 8.51, 6.87], [6.04, 2.86, 7.95], [3.35, 0.17, 1.98], [8.23, 2.54, 11.1], [7.95, 10.77, 7.27], [9.92, 1.14, 5.76], [6.04, 2.61, 5.07], [9.7, 5.64, 2.46], [4.33, 4.54, 6.41], [1.03, 10.54, 6.16], [3.79, 10.53, 10.29]]}}, "density": {"method": "The volume that VASP's r²SCAN+rVV10 gave after the learned potential's quench.", "known_error": "It was 4% from the measured density (root mean square) in 45 oxide glasses and dense films.", "g_per_cm3": 2.08}, "thermal_conductivity": {"method": "Calculated by the harmonic theory of Allen and Feldman, in r²SCAN+rVV10 without spin, by our plane-wave PAW DFT code. That relaxed the cell's atoms again at its volume, to 0.003 eV/Å, and found its force constants by perturbation theory, at 500 eV and Γ. They were interpolated to 4×4×4 wavevectors, with the long-ranged forces of the Born charges. A mode's diffusivity sums its couplings to the others by the heat flux, and we gave that sum's delta function a Gaussian's standard deviation of 1.7 meV, which is four spacings of the lower half of the modes. The modes have Bose–Einstein statistics, and the structure is frozen at every temperature. Anharmonicity, the long free paths of sound waves, any electrons' heat and a film's interfaces are left out.", "known_error": "It usually reads low, and it failed its check on films. For about 55 bulk oxide glasses at room temperature, it gave a median 0.8 of the measured value, and 0.65 to 1.1 for eight in ten. About a quarter of those were measured as diffusivities, which we multiplied by our own heat capacities. For 19 oxide and nitride films the median was 0.8 too, but that range was 0.5 to 1.6, and it predicted the changes between one laboratory's films no better than assuming none. In–Zn and In–Ga–Zn oxides read 0.45 to 0.75, and no oxide of Hf or Zr could be checked. Other temperatures are nearly unchecked, and the cold values can be much lower still, as Si₃N₄'s was at 100 K.", "at_300_k_w_per_m_k": 0.71, "along_x_y_and_z_at_300_k_w_per_m_k": [0.777, 0.674, 0.679], "by_temperature_w_per_m_k": {"100 K": 0.355, "150 K": 0.485, "200 K": 0.581, "250 K": 0.654, "300 K": 0.71, "400 K": 0.792, "500 K": 0.846, "600 K": 0.884}}, "dielectric_response": {"method": "Perturbation theory in r²SCAN+rVV10 by our DFT code, on a shifted 2×2×2 mesh, with the ions' part from the harmonic modes at Γ. One soft mode can dominate that part in a cell.", "known_error": "These weren't themselves checked against measurements. In 356 oxide cells both constants were a median 2% above those of a method in VASP, whose static constant erred by about 25% against measured oxides. That one was 1.6 to 1.8 times too high for five of nine films with much La or Zr, and only 0.4 to 0.6 of the four highest measured constants, those of Nb₂O₅, SrTa₂O₆, LaLuO₃ and a bismuth borate.", "electronic_dielectric_constant": 2.15, "static_dielectric_constant": 3.7, "mean_born_charges_e": {"Al": 2.69, "B": 2.25, "O": -1.58, "Si": 3.25}}, "run_times": ["r²SCAN+rVV10 relaxation, perturbation theory with a field and Allen–Feldman sums in our DFT code (99 atoms): 382 s on 16 vCPUs (AMD EPYC)."]}